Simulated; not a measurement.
{"formula": "Sr2Sn(OH)8", "space_group": "P2_1/c", "property": "surface energy and band edges", "of": {"face": "(0 0 1)", "termination": "H, with O at 0.54 Å, Sr at 0.96 Å, half a plane of O4H2 at 1.82 Å, 2 H at 2.23 Å, O at 2.46 Å, H at 2.81 Å, Sn at 3.19 Å, O at 3.36 Å and Sr at 3.78 Å beneath it as cut"}, "method": {"name": "r²SCAN on a slab", "program": "dft"}, "notes": ["The cut isn't flat, but goes round some atoms.", "The cut breaks 18.1 Sr–O (2.59 to 2.74 Å) bonds per nm², besides 6.0 H···O (1.65 to 2.08 Å) hydrogen bonds, for the two new faces together.", "The slab is bare and stoichiometric. A learned potential (PET-OMat) chose its cut and starting positions, from which r²SCAN relaxed it, with its middle held.", "The values leave out spin–orbit coupling.", "The remaining notes are on the crystal's structure and ground state.", "The gap in r²SCAN is typically 20 to 30% too narrow, by our tests."], "caution": "Some of these results are doubtful; see the notes after them.", "values": {"surface_energy_J_per_m2": null, "ionisation_energy_eV": null, "electron_affinity_eV": null}, "structure": {"cell": {"a": 5.998, "b": 11.065, "c": 6.102, "beta": 112.88}, "sites": [["Sr", "4e", 0.2738, 0.1294, 0.6044], ["Sn", "2a", 0, 0, 0], ["O", "4e", 0.0159, 0.1723, 0.8702], ["O", "4e", 0.1175, 0.5605, 0.2442], ["O", "4e", 0.3524, 0.0268, 0.2402], ["O", "4e", 0.4435, 0.7267, 0.4706], ["H", "4e", 0.144, 0.6997, 0.7365], ["H", "4e", 0.2397, 0.6241, 0.3257], ["H", "4e", 0.3624, 0.7416, 0.0673], ["H", "4e", 0.4231, 0.0858, 0.1686]], "relaxed_in": "r²SCAN", "starting_structure": "a measured one from the Crystallography Open Database", "slab": {"atoms": 114, "thickness_A": 16.9, "surface_cell": {"a": 6.0, "b": 11.06, "gamma": 90.0}}}, "ground_state": {"method": "r²SCAN", "program": "dft", "energy_above_hull_meV_per_atom": 0, "magnetic_order": "none"}, "notes_on_the_results": {"notes": ["More than 3.5 Å below the face, neighbouring atoms move 0.9 Å against each other as the slab relaxes, so it may no longer be a piece of this crystal. So its figures are unreliable, and none is given as a value.", "The remaining notes are on the crystal's structure and ground state.", "Learned potentials relaxed some other structures of this formula and put them higher, and DFT didn't calculate them, so one may still be lower."], "on_the_method": {"known_error": "None applies, since it gives no value."}}, "run_times": {"this_property": ["The learned potential PET-OMat, first guess at the structure, which DFT may not use (38 atoms): 8 s on 4 vCPUs (Intel Xeon).", "The learned potential PET-OMat, screening and relaxations of candidate slabs, 4 runs: from 2.8 min (at most 128 atoms, 1 face) to 12 min (at most 128 atoms, 10 faces) on 16 vCPUs (Intel Xeon), summing to 30 min.", "r²SCAN relaxation in a fixed cell, 8 runs (cell with vacuum): from 22 s (38 atoms, 9 k-points, 7 steps) to 2.7 min (114 atoms, 6 k-points, 11 steps) on 16 vCPUs (Intel Xeon), summing to 9.4 min.", "r²SCAN single point, 13 runs: from 12 s (38 atoms, 40 k-points) to 63 s (114 atoms, 8 k-points, cell with vacuum) on 16 vCPUs (Intel Xeon), summing to 7.7 min.", "r²SCAN single point (38 atoms, 6 k-points, cell with vacuum): 30 s on 4 vCPUs (Intel Xeon).", "r²SCAN single point with band energies, 4 runs (cell with vacuum): from 87 s (114 atoms, 8 k-points, bands at 14 k-points) to 3.4 min (114 atoms, 8 k-points, bands at 18 k-points) on 16 vCPUs (Intel Xeon), summing to 8.2 min.", "r²SCAN single point with band energies, 2 runs (38 atoms, 18 k-points, bands at 1 k-point): 17 s each on 4 vCPUs (Intel Xeon).", "HSE06 single point with band energies (38 atoms, 18 k-points, bands at 2 k-points): 22 s on 16 vCPUs (Intel Xeon).", "HSE06 single point, 3 runs (cell with vacuum): from 54 s (38 atoms, 6 k-points) to 1.7 min (76 atoms, 6 k-points) on 16 vCPUs, summing to 4.1 min.", "Together these used 16 vCPU-hours.", "These runs were for 4 cuts of its faces together."]}}